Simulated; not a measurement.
{"formula": "BaLaPdSe3", "space_group": "Cmcm", "property": "plasma frequency and Fermi velocity", "method": {"name": "r²SCAN+rVV10", "program": "The DFT code and BoltzTraP2 26.3.1", "known_error": "In our tests on 28 metals, its plasma frequencies missed the measured ones by 13% in the median and were mostly too high, most of all in the magnets Fe and FeSn, at 1.7 and 2.6 times the measured."}, "notes": ["BoltzTraP2 interpolated the bands from 306 irreducible k-points. The sums over the Fermi surface are at 300 K, without spin–orbit coupling. The plasma frequency is Drude's, unscreened. All electrons are taken to have one mean free path λ, which isn't calculated. Correlations that make electrons heavier are left out."], "structure": {"cell": {"a": 4.237, "b": 14.162, "c": 11.045}, "sites": [["Ba", "4c", 0, 0.2513, 0.25], ["La", "4a", 0, 0, 0], ["Pd", "4c", 0, 0.5231, 0.25], ["Se", "4c", 0, 0.9245, 0.25], ["Se", "8f", 0, 0.3576, 0.5681]], "relaxed_in": "r²SCAN+rVV10", "starting_structure": "a calculated one from the Alexandria database"}, "values": {"plasma_frequency_eV": 1.77, "rms_fermi_velocity_1e5_m_per_s": 2.16, "resistivity_times_mean_free_path_1e-16_ohm_m2": 36.0, "lowest_plasma_frequency_eV": 1.22, "highest_plasma_frequency_eV": 2.5, "resistivity_times_mean_free_path_along_best_axis_1e-16_ohm_m2": 19.1, "resistivity_times_mean_free_path_along_worst_axis_1e-16_ohm_m2": 69.1}, "ground_state": {"method": "r²SCAN+rVV10", "program": "dft", "energy_above_hull_meV_per_atom": 75, "magnetic_order": "none"}, "notes_on_the_results": {"notes": ["The plasma frequency is 2.50 eV along a, 1.30 along b and 1.22 along c, with a root mean square of 1.77. On their own k-mesh, these sums have 0.71 states per eV and atom at the Fermi level.", "The resistivity times λ is 19.1 × 10⁻¹⁶ Ω m² along a, 60.4 along b and 69.1 along c, with a harmonic mean of 36.0."]}, "run_times": {"this_property": ["r²SCAN+rVV10 single point with band energies, 5 runs (12 atoms, 144 k-points): from 13 s (bands at 66 k-points) to 38 s (bands at 320 k-points) on 16 vCPUs (AMD EPYC), summing to 2.0 min.", "BoltzTraP2, band interpolation and Boltzmann transport, 3 runs (12 atoms, 6 bands): from 2 s (66 irreducible k-points) to 2 s (306 irreducible k-points) on 4 vCPUs (Intel Xeon), summing to 6 s.", "Together these used 33 vCPU-minutes."]}}